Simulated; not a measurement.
{"formula": "VPd3", "space_group": "I4/mmm", "property": "orbital make-up of the electronic states", "method": {"name": "r²SCAN, with Löwdin's projections of the states", "program": "our DFT code", "known_error": "In our tests on 61 crystals, our DFT code and VASP agreed within 0.05 eV on a centre and 1 point on a share nine times in ten, but another choice of orbitals often changes a share by 10 to 60% of itself, and typically moves a centre by 0.1 eV, or by 0.3 for an early metal's d and 0.7 for a metal's p."}, "notes": ["Our DFT code projects the states on free atoms' orbitals, made orthogonal by Löwdin's method, and our own script averages over energy, so counts and shares are approximate.", "A shell's centre is the mean energy of the middle 80% of its filled states, over all its element's atoms, and its marks are the means around their 10% and 90% points. Its count includes its share of the bonds, so a formally empty shell has one too.", "Energies are from the Fermi level, and states are counted down to −12 eV, or −17 for V 3d. A shell may have gaps between its marks, so its centre is a mean and needn't be a level. Weight in a distant band can pull a mark far out, and the centre too.", "Densities of states are of both spins, and are converged to about 5%, except beside narrow peaks and in dips. Those at the Fermi level are averaged over about 0.1 eV, so beside a steep edge they take in its tail.", "The rest of the states lies in shells that aren't named, such as most elements' outer s, or in no orbital, as between the atoms. Most metals' empty p shells aren't projected on, so their neighbours' counts and shares take in part of that weight.", "The remaining notes are on the crystal's structure and ground state.", "r²SCAN can give a metal moments that are too large, or that the real one lacks, and can choose the wrong order."], "values": {"filled_shells": {"V 3d": {"electrons_per_atom": 3.7, "centre_eV": -1.82, "lower_mark_eV": -4.6, "upper_mark_eV": -0.2}, "Pd 4d": {"electrons_per_atom": 9.3, "centre_eV": -3.08, "lower_mark_eV": -5.0, "upper_mark_eV": -1.0}}, "states_at_the_fermi_level_per_eV_per_atom": 0.72, "mean_states_per_eV_per_atom_in_ranges_from_the_fermi_level": {"−1.5 to 0 eV": 1.17, "−0.3 to 0 eV": 1.0, "0 to 0.3 eV": 0.62, "0 to 1.5 eV": 0.77}, "shares_at_the_fermi_level_percent": {"V 3d": 47, "Pd 4d": 40, "the rest": 12}, "states_at_the_fermi_level_per_eV_per_atom_of_its_element": {"V 3d": 1.38, "Pd 4d": 0.39}}, "structure": {"cell": {"a": 3.849, "c": 7.826}, "sites": [["V", "2a", 0, 0, 0], ["Pd", "2b", 0, 0, 0.5], ["Pd", "4d", 0, 0.5, 0.25]], "relaxed_in": "r²SCAN", "starting_structure": "a measured one from the Crystallography Open Database"}, "ground_state": {"method": "r²SCAN", "program": "our DFT code", "energy_above_hull_meV_per_atom": 0, "magnetic_order": "antiferromagnetic"}, "notes_on_the_results": {"notes": ["Within 1.5 eV of the Fermi level the density of states, per eV and atom and averaged over about 0.1 eV, is highest (1.47) at −0.55 eV. Within 1.5 eV of the Fermi level it is lowest (0.58) at +0.95 eV."]}, "run_times": {"this_property": ["Our DFT code, r²SCAN single point with density of states (8 atoms, 448 k-points, 2,700-point k-mesh for the density of states, spin-polarised): 20 s on 16 vCPUs (AMD EPYC)."]}}